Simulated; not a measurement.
{"formula": "Ni5CuB2", "space_group": "Immm", "property": "optical response and colour of a metal", "method": {"name": "r²SCAN", "program": "dft", "known_error": "In our tests on 21 metals, its reflectance near 633 nm missed the measured one by 4 percentage points in the median, but by 19 to 28 in copper, TiN and AuAl₂, and in an earlier test by 38 in VN."}, "notes": ["The spectrum is that of independent particles, without local fields or spin–orbit coupling. The free electrons' damping isn't calculated, but taken as 0.1 eV. The transitions between bands are smeared by 0.1 eV, and their lifetimes, which would smooth peaks and dips, are left out.", "A reflectance is a flat surface's at normal incidence, and the colour is that of its mirror reflection in daylight. They and ε are means over polarisations. The film is free-standing and has that mean ε, and the sunlight is AM1.5G. The sphere is far smaller than the wavelength, and a value for a range is a mean over photon energy.", "The lowest plasmon is taken as the first energy at which ε₁ rises through zero with an ε₂ under 2, or under 5 if that zero is sharp. The strongest peak of energy loss can lie far higher. Over 8 eV ε₁ often grazes zero, so the plasmon can be many eV wide, and another zero could have counted. Its energy hasn't been tested against measurement."], "structure": {"cell": {"a": 2.998, "b": 5.04, "c": 10.309}, "sites": [["Ni", "2a", 0, 0, 0], ["Ni", "8l", 0, 0.2526, 0.3482], ["Cu", "2d", 0.5, 0, 0.5], ["B", "4i", 0, 0, 0.1973]], "relaxed_in": "r²SCAN", "starting_structure": "a calculated one from the Alexandria database"}, "values": {"unscreened_plasma_energy_of_free_electrons_eV": 4.44, "least_unscreened_plasma_energy_over_polarisations_eV": 3.99, "polarisation_of_plasmon_and_onset": "along a", "lowest_plasmon_eV": 10.95, "interband_onset_eV": null, "reflectance_percent": {"450 nm": 49, "550 nm": 53, "633 nm": 56, "650 nm": 56}, "permittivity_at_633_nm": {"ε1": -3.9, "ε2": 18}, "interband_ε2": {"0.5 eV": 106, "0.75 eV": 54, "1 eV": 33, "1.25 eV": 27, "1.5 eV": 23, "2 eV": 17, "3 eV": 12, "5 eV": 8.0}, "plasmonic_quality_−ε1/ε2_at_633_nm": 0.22, "colour_CIELAB": {"L*": 78, "a*": 1, "b*": 4, "C*": 4}, "sunlight_absorbed_by_an_opaque_piece_percent": 38, "daylight_through_a_10_nm_film_percent": 28, "width_of_hyperbolic_range_eV": 0.0, "absorption_of_a_small_sphere_in_water_um2_per_um3": {"400 to 700 nm": 18, "700 to 1350 nm": 5.2}, "mean_interband_ε2_from_800_to_2500_nm": 43}, "ground_state": {"method": "r²SCAN", "program": "dft", "energy_above_hull_meV_per_atom": 86, "magnetic_order": "none"}, "notes_on_the_results": {"notes": ["The free electrons' plasma energy is 4.44 eV (5.0 along a, 4.0 along b and 4.3 along c). The plasmon is given for light polarised along a, where the crystal conducts best. That polarisation's ε₁ first rises through zero at 4.70 eV, but with an ε₂ of 7.1 that is too damped to count as a plasmon. The lowest zero that is sharp, or has little loss, is the plasmon at 10.95 eV.", "For light polarised along a, the ε₂ of the transitions between bands is already over 1 at 0.3 eV, the lowest energy that is looked at, so no onset is given. A clear window, in which it stays under 1 just above the plasmon, is looked for only where the plasmon lies under 5 eV.", "At 633 nm, depending on the polarisation, it reflects 58% along a, 51% along b and 59% along c, a contrast of 8 points.", "The absorption of a small sphere of it in water has no strong, clear peak between 0.5 and 5 eV, but rises to 56 μm² per μm³ by 5 eV. The sphere's plasmon needs ε₁ near −3.5 and a small ε₂.", "From 4.70 eV to 5.36 eV, ε₁ is negative for one polarisation and positive for another, and that is the widest of several such stretches. But to count as hyperbolic it has to be larger in size than ε₂ in both, and no such range is 0.05 eV wide. Within that stretch it comes nearest at 5.01 eV, where ε is 0.74 + 8.3i along a, 0.02 + 7.1i along b and −0.82 + 8.5i along c."]}, "run_times": {"this_property": ["r²SCAN single point with independent-particle optics (8 atoms, 960 k-points, 480-point k-mesh for the optics, 112 bands, k·p interpolation between the k-points): 1.9 min on 4 vCPUs (Intel Xeon)."]}}